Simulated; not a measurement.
{"series": "The ions of MMe3(dmae), in the gas", "what_changes": "the central atom, M", "about": "These values are gathered from the members' own records, and the series may have further members that aren't given here. A pair of members is compared in the methods that have both. The methods disagree on it if two put it in opposite orders, each by more than any stated margin, and it's otherwise too close to tell if one is within that margin. Signs are counted likewise. A percentage is null where the mean size is within the margin. Agreement between methods doesn't show that they're right.", "quantities": [{"quantity": "the vertical ionisation energy, in eV", "methods_and_checks": ["Single points in PySCF, in a triple-zeta basis with diffuse functions (quadruple zeta for CCSD(T)), on ωB97X-D3(BJ) structures, with a shared spin–orbit shift and, unless the value is vertical, zero-point energy. A member may never have been made. The check that follows covers only the members that are marked as within it. On 58 measured vertical ionisation energies of main-group molecules (all closed-shell, and mostly halides, hydrides and organics), ωB97M-V is off by a mean of 0.14 eV (1.3%), which passes the limit of 3% that was set beforehand, as do its trends."], "members": [{"member": "SiMe3(dmae)", "ωB97M-V": 8.39, "PBE0-D3(BJ)": 8.12, "r²SCAN-D4": 7.88, "B2GP-PLYP-D3(BJ)": 8.37}, {"member": "GeMe3(dmae)", "ωB97M-V": 8.32, "PBE0-D3(BJ)": 7.99, "r²SCAN-D4": 7.71, "B2GP-PLYP-D3(BJ)": 8.31}, {"member": "SnMe3(dmae)", "ωB97M-V": 8.44, "PBE0-D3(BJ)": 7.98, "r²SCAN-D4": 7.68, "B2GP-PLYP-D3(BJ)": 8.44}], "agreement": {"margin": 0.05, "all methods": {"on_each_member's_sign": {"agree": 3, "disagree": 0}, "on_each_pair's_order": {"agree": 1, "disagree": 1, "too_close_to_tell": 1}}, "PBE0-D3(BJ) against ωB97M-V": {"on_each_member's_sign": {"agree": 3, "disagree": 0}, "on_each_pair's_order": {"agree": 1, "disagree": 0, "too_close_to_tell": 2}, "mean_difference": -0.353, "mean_absolute_difference_as_percent_of_the_mean_size": 4.2, "mean_absolute_difference_in_changes_between_members_as_percent_of_their_mean_size": 158.3}, "r²SCAN-D4 against ωB97M-V": {"on_each_member's_sign": {"agree": 3, "disagree": 0}, "on_each_pair's_order": {"agree": 1, "disagree": 0, "too_close_to_tell": 2}, "mean_difference": -0.627, "mean_absolute_difference_as_percent_of_the_mean_size": 7.5, "mean_absolute_difference_in_changes_between_members_as_percent_of_their_mean_size": 208.3}, "B2GP-PLYP-D3(BJ) against ωB97M-V": {"on_each_member's_sign": {"agree": 3, "disagree": 0}, "on_each_pair's_order": {"agree": 2, "disagree": 0, "too_close_to_tell": 1}, "mean_difference": -0.01, "mean_absolute_difference_as_percent_of_the_mean_size": 0.1, "mean_absolute_difference_in_changes_between_members_as_percent_of_their_mean_size": 16.7}}}, {"quantity": "the adiabatic ionisation energy, in eV", "methods_and_checks": ["Single points in PySCF, in a triple-zeta basis with diffuse functions (quadruple zeta for CCSD(T)), on ωB97X-D3(BJ) structures, with a shared spin–orbit shift and, unless the value is vertical, zero-point energy. A member may never have been made. Each ion has the lowest form that any start reached. Other isomers weren't searched for, and may lie lower. The check that follows covers only the members that are marked as within it. On 34 measured adiabatic ionisation energies of main-group molecules (mostly small hydrides, halides and alkyls, and none of Ga, In, Sn or Zn), ωB97M-V is off by a mean of 0.16 eV (1.6%), which passes the limit of 3% that was set beforehand, as do its trends."], "members": [{"member": "SiMe3(dmae)", "ωB97M-V": 7.37, "PBE0-D3(BJ)": 7.16, "r²SCAN-D4": 7.06, "B2GP-PLYP-D3(BJ)": 7.34}, {"member": "GeMe3(dmae)", "ωB97M-V": 7.21, "PBE0-D3(BJ)": 7.0, "r²SCAN-D4": 6.89, "B2GP-PLYP-D3(BJ)": 7.19}, {"member": "SnMe3(dmae)", "ωB97M-V": 7.2, "PBE0-D3(BJ)": 6.95, "r²SCAN-D4": 6.84, "B2GP-PLYP-D3(BJ)": 7.17}], "agreement": {"margin": 0.05, "all methods": {"on_each_member's_sign": {"agree": 3, "disagree": 0}, "on_each_pair's_order": {"agree": 2, "disagree": 0, "too_close_to_tell": 1}}, "PBE0-D3(BJ) against ωB97M-V": {"on_each_member's_sign": {"agree": 3, "disagree": 0}, "on_each_pair's_order": {"agree": 2, "disagree": 0, "too_close_to_tell": 1}, "mean_difference": -0.223, "mean_absolute_difference_as_percent_of_the_mean_size": 3.1, "mean_absolute_difference_in_changes_between_members_as_percent_of_their_mean_size": 23.5}, "r²SCAN-D4 against ωB97M-V": {"on_each_member's_sign": {"agree": 3, "disagree": 0}, "on_each_pair's_order": {"agree": 2, "disagree": 0, "too_close_to_tell": 1}, "mean_difference": -0.33, "mean_absolute_difference_as_percent_of_the_mean_size": 4.5, "mean_absolute_difference_in_changes_between_members_as_percent_of_their_mean_size": 29.4}, "B2GP-PLYP-D3(BJ) against ωB97M-V": {"on_each_member's_sign": {"agree": 3, "disagree": 0}, "on_each_pair's_order": {"agree": 2, "disagree": 0, "too_close_to_tell": 1}, "mean_difference": -0.0267, "mean_absolute_difference_as_percent_of_the_mean_size": 0.4, "mean_absolute_difference_in_changes_between_members_as_percent_of_their_mean_size": 5.9}}}, {"quantity": "the peak of the total cross section for ionisation by electrons, in Å²", "methods_and_checks": ["The binary-encounter-Bethe (BEB) model, on PySCF's Hartree–Fock orbitals with its threshold moved to DFT's ionisation energy, or on G₀W₀'s levels from ωB97X-D3(BJ). Both have core potentials beyond Ne. On 13 measured peak cross sections of main-group molecules (etchants, CO2 and halides of Si, Ga, Ge and Sn), BEB on Hartree–Fock's levels is off by a mean of 1.54 Å² (20.6%), and it misses the limits that were set beforehand (20% in values, 50% in their differences, and 85% of those with the right sign). On those 13, BEB on G₀W₀'s levels is off by 22.7%, and misses the limits too. On 7 more (alcohols, oxides of nitrogen and C2H2), which are too few to judge, the two are off by 12.5% and 20.6%, or 16.1% and 19.5% with a rough value for SiMe4."], "members": [{"member": "SiMe3(dmae)", "BEB on Hartree–Fock's levels": 25.6, "BEB on G₀W₀'s levels": 28.9}, {"member": "GeMe3(dmae)", "BEB on Hartree–Fock's levels": 26.0, "BEB on G₀W₀'s levels": 29.4}, {"member": "SnMe3(dmae)", "BEB on Hartree–Fock's levels": 26.5, "BEB on G₀W₀'s levels": 30.0}], "agreement": {"BEB on G₀W₀'s levels against BEB on Hartree–Fock's levels": {"on_each_member's_sign": {"agree": 3, "disagree": 0}, "on_each_pair's_order": {"agree": 3, "disagree": 0}, "mean_difference": 3.4, "mean_absolute_difference_as_percent_of_the_mean_size": 13.1, "mean_absolute_difference_in_changes_between_members_as_percent_of_their_mean_size": 22.2}}}, {"quantity": "the mean static electronic polarisability, in Å³", "methods_and_checks": ["ωB97M-V without its VV10 term, in PySCF, with all electrons in x2c-TZVPPall and diffuse functions. The polarisability is the electronic part alone, from the dipole in small static fields. The check that follows covers only the members that are marked as within it. On 16 measured polarisabilities (of hydrides, halides, three metallocenes and OsO4), ωB97M-V is off by a mean of 0.31 Å³ (3.6%), which passes the limit of 6% that was set beforehand, as do its trends."], "members": [{"member": "SiMe3(dmae)", "ωB97M-V": 18.8}, {"member": "GeMe3(dmae)", "ωB97M-V": 19.5}, {"member": "SnMe3(dmae)", "ωB97M-V": 20.8}]}]}